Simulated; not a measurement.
{"material": "amorphous Ga₀.₉La₀.₁O₁.₅ on GaN", "family": "amorphous insulators on GaN and silicon carbide", "design": {"channel": "GaN", "host": "Ga", "guest": "La", "share": 0.1, "nitrogen": 0}, "what": "one periodic stack of amorphous Ga₀.₉La₀.₁O₁.₅ and GaN(0001), with two interfaces", "formula": "Ga165La5H18N120O84", "method": "Quenched from the melt with the learned potential PET-MAD, and partly relaxed in r²SCAN with the channel's inner planes held. The barriers use this stack's line-up, HSE06 edges for the channel, and dielectric-dependent PBE0 edges for the vibrating glass. The channel is two mirrored halves, whose backs are capped with hydrogen and face each other across a gap.", "check_against_measurements": {"summary": "Barriers for holes were compared with 18 photoemission values from three groups, mostly of simple oxides on GaN. A change of insulator within one group's values was 0.63 eV off, against 1.03 eV for predicting no change, but among the metal oxides alone it was hardly better than predicting no change. Barriers for electrons failed the same check (1.6 eV off, no better than no change), and oxynitrides, the interface's own dipole and the other properties are unchecked.", "properties": {"barrier for holes": {"bar": "missed, with an error in a change of 0.63 eV, where 0.5 was allowed and predicting no change gives 1.03", "least_change_taken_as_resolved": "0.65 eV"}}, "failed": {"barrier for electrons": "an error in a change of 1.63 eV, against a bar of 0.50 and 1.60 for predicting no change"}}, "known_limit": "Against 12 measured cases on GaN and SiC, ten of this method's conduction edges were within about 0.8 eV, as often high as low. MgO's was about 3 eV too low, and that of an oxide of Al and Ti 1.5 eV too high. So a change in the barrier for electrons between insulators was no better than predicting none.", "caveats": ["By our own rule, a cell is partly crystallised if its cations' strongest Bragg peak is over half a perfect crystal's. Glassy ones have 0.15 to 0.4 of it, and some lie between.", "The hybrid's gaps of these glasses can miss those of real films by about 2 eV either way. Silica's is 9.9 eV against a measured 8.9 (Afanas'ev and Stesmans, 2000), and MgO's barriers on GaN are 2.3 eV for holes and 0.1 for electrons, against a measured 1.2 and 2.8 (Supardan and colleagues, 2019)."], "against_photoemission": "This very pair wasn't compared. In the check's Ga₂O₃ on GaN, the insulator's conduction edge over the channel's valence edge is 0.38 eV below one group's measured value, and the barrier for holes is within 0.1 eV of one group's measured value. This design may miss by another amount.", "quench_ps": 14.7, "partly_crystallised": false, "strongest_bragg_peak_of_the_cations": 0.255, "barriers_ev": {"electrons": 0.565, "holes": 1.201}, "r2scan_gap_at_one_k_point_ev": 2.379, "largest_force_left_ev_angstrom": 0.089, "structure_from_learned_potential": {"lattice_angstrom": [[9.567, 5.524, 0.0], [-9.567, 5.524, 0.0], [0.0, 0.0, 46.172]], "sites_fractional": [["Ga", 0.0009, 0.4983, 0.61], ["Ga", 0.178, 0.8316, 0.6121], ["Ga", 0.0004, 0.9983, 0.607], ["Ga", 0.1668, 0.3342, 0.6053], ["Ga", 0.3367, 0.6647, 0.6054], ["Ga", 0.3312, 0.1661, 0.6073], ["Ga", 0.4991, 0.5008, 0.6064], ["Ga", 0.6717, 0.8343, 0.6073], ["Ga", 0.5083, 0.0025, 0.6068], ["Ga", 0.6649, 0.3344, 0.6075], ["Ga", 0.834, 0.6626, 0.6079], ["Ga", 0.8378, 0.1708, 0.6058], ["N", 0.1668, 0.6643, 0.5947], ["N", 0.3371, 0.9999, 0.5954], ["N", 0.1651, 0.1652, 0.5932], ["N", 0.3333, 0.4984, 0.592], ["N", 0.5047, 0.834, 0.5931], ["N", 0.498, 0.3321, 0.5932], ["N", 0.6695, 0.6667, 0.5938], ["N", 0.8365, 0.0023, 0.5929], ["N", 0.6694, 0.1705, 0.5935], ["N", 0.8353, 0.4982, 0.5945], ["N", 0.0067, 0.8305, 0.5961], ["N", 0.0015, 0.3367, 0.5929], ["Ga", 0.1657, 0.6663, 0.5522], ["Ga", 0.3331, 0.9992, 0.5522], ["Ga", 0.1664, 0.1663, 0.5511], ["Ga", 0.3334, 0.4998, 0.5505], ["Ga", 0.501, 0.8335, 0.5511], ["Ga", 0.4996, 0.333, 0.5513], ["Ga", 0.6672, 0.6668, 0.5515], ["Ga", 0.8338, 0.0003, 0.551], ["Ga", 0.6668, 0.1674, 0.5512], ["Ga", 0.834, 0.4997, 0.5519], ["Ga", 0.0016, 0.8326, 0.5526], ["Ga", 0.0001, 0.3345, 0.551], ["N", 0.0, 0.5, 0.5376], ["N", 0.1667, 0.8333, 0.5376], ["N", 0.0, 0.0, 0.5376], ["N", 0.1667, 0.3333, 0.5376], ["N", 0.3333, 0.6667, 0.5376], ["N", 0.3333, 0.1667, 0.5376], ["N", 0.5, 0.5, 0.5376], ["N", 0.6667, 0.8333, 0.5376], ["N", 0.5, 0.0, 0.5376], ["N", 0.6667, 0.3333, 0.5376], ["N", 0.8333, 0.6667, 0.5376], ["N", 0.8333, 0.1667, 0.5376], ["Ga", 0.0, 0.5, 0.4952], ["Ga", 0.1667, 0.8333, 0.4952], ["Ga", 0.0, 0.0, 0.4952], ["Ga", 0.1667, 0.3333, 0.4952], ["Ga", 0.3333, 0.6667, 0.4952], ["Ga", 0.3333, 0.1667, 0.4952], ["Ga", 0.5, 0.5, 0.4952], ["Ga", 0.6667, 0.8333, 0.4952], ["Ga", 0.5, 0.0, 0.4952], ["Ga", 0.6667, 0.3333, 0.4952], ["Ga", 0.8333, 0.6667, 0.4952], ["Ga", 0.8333, 0.1667, 0.4952], ["N", 0.1667, 0.6667, 0.4813], ["N", 0.3333, 1.0, 0.4813], ["N", 0.1667, 0.1667, 0.4813], ["N", 0.3333, 0.5, 0.4813], ["N", 0.5, 0.8333, 0.4813], ["N", 0.5, 0.3333, 0.4813], ["N", 0.6667, 0.6667, 0.4813], ["N", 0.8333, 1.0, 0.4813], ["N", 0.6667, 0.1667, 0.4813], ["N", 0.8333, 0.5, 0.4813], ["N", 0.0, 0.8333, 0.4813], ["N", 1.0, 0.3333, 0.4813], ["Ga", 0.1667, 0.6667, 0.4389], ["Ga", 0.3333, 1.0, 0.4389], ["Ga", 0.1667, 0.1667, 0.4389], ["Ga", 0.3333, 0.5, 0.4389], ["Ga", 0.5, 0.8333, 0.4389], ["Ga", 0.5, 0.3333, 0.4389], ["Ga", 0.6667, 0.6667, 0.4389], ["Ga", 0.8333, 1.0, 0.4389], ["Ga", 0.6667, 0.1667, 0.4389], ["Ga", 0.8333, 0.5, 0.4389], ["Ga", 0.0, 0.8333, 0.4389], ["Ga", 1.0, 0.3333, 0.4389], ["N", 0.0, 0.5, 0.4251], ["N", 0.1667, 0.8333, 0.4251], ["N", 0.0, 0.0, 0.4251], ["N", 0.1667, 0.3333, 0.4251], ["N", 0.3333, 0.6667, 0.4251], ["N", 0.3333, 0.1667, 0.4251], ["N", 0.5, 0.5, 0.4251], ["N", 0.6667, 0.8333, 0.4251], ["N", 0.5, 0.0, 0.4251], ["N", 0.6667, 0.3333, 0.4251], ["N", 0.8333, 0.6667, 0.4251], ["N", 0.8333, 0.1667, 0.4251], ["Ga", 0.0, 0.5, 0.3827], ["Ga", 0.1667, 0.8333, 0.3827], ["Ga", 0.0, 0.0, 0.3827], ["Ga", 0.1667, 0.3333, 0.3827], ["Ga", 0.3333, 0.6667, 0.3827], ["Ga", 0.3333, 0.1667, 0.3827], ["Ga", 0.5, 0.5, 0.3827], ["Ga", 0.6667, 0.8333, 0.3827], ["Ga", 0.5, 0.0, 0.3827], ["Ga", 0.6667, 0.3333, 0.3827], ["Ga", 0.8333, 0.6667, 0.3827], ["Ga", 0.8333, 0.1667, 0.3827], ["N", 0.1667, 0.6667, 0.3688], ["N", 0.3333, 1.0, 0.3688], ["N", 0.1667, 0.1667, 0.3688], ["N", 0.3333, 0.5, 0.3688], ["N", 0.5, 0.8333, 0.3688], ["N", 0.5, 0.3333, 0.3688], ["N", 0.6667, 0.6667, 0.3688], ["N", 0.8333, 1.0, 0.3688], ["N", 0.6667, 0.1667, 0.3688], ["N", 0.8333, 0.5, 0.3688], ["N", 0.0, 0.8333, 0.3688], ["N", 1.0, 0.3333, 0.3688], ["H", 0.3333, 1.0, 0.3467], ["H", 0.1667, 0.1667, 0.3467], ["H", 0.3333, 0.5, 0.3467], ["H", 0.5, 0.8333, 0.3467], ["H", 0.6667, 0.6667, 0.3467], ["H", 0.6667, 0.1667, 0.3467], ["H", 0.8333, 0.5, 0.3467], ["H", 0.0, 0.8333, 0.3467], ["H", 1.0, 0.3333, 0.3467], ["Ga", 0.0022, 0.4982, 0.0001], ["Ga", 0.1675, 0.8334, 0.0005], ["Ga", 0.997, 0.9994, 0.9995], ["Ga", 0.1669, 0.3283, 0.0006], ["Ga", 0.3324, 0.666, 0.0013], ["Ga", 0.33, 0.164, 0.0006], ["Ga", 0.4978, 0.4953, 0.9982], ["Ga", 0.6662, 0.8321, 0.9995], ["Ga", 0.4957, 0.9941, 0.003], ["Ga", 0.665, 0.3292, 0.0008], ["Ga", 0.8326, 0.6639, 0.9979], ["Ga", 0.8301, 0.1646, 0.9999], ["N", 0.166, 0.667, 0.0148], ["N", 0.3309, 0.9994, 0.0146], ["N", 0.1643, 0.1608, 0.0146], ["N", 0.3339, 0.4979, 0.0138], ["N", 0.5018, 0.8306, 0.015], ["N", 0.4976, 0.3298, 0.0138], ["N", 0.6661, 0.6643, 0.0121], ["N", 0.8309, 0.9983, 0.0137], ["N", 0.6646, 0.1634, 0.0147], ["N", 0.8322, 0.4976, 0.0131], ["N", 0.9974, 0.8318, 0.0129], ["N", 0.9983, 0.3296, 0.0134], ["Ga", 0.1667, 0.6669, 0.0565], ["Ga", 0.3325, 0.0, 0.0567], ["Ga", 0.1662, 0.1656, 0.0565], ["Ga", 0.334, 0.4997, 0.0559], ["Ga", 0.5006, 0.8326, 0.0568], ["Ga", 0.4996, 0.3332, 0.056], ["Ga", 0.6667, 0.6662, 0.0553], ["Ga", 0.8331, 0.9997, 0.056], ["Ga", 0.6671, 0.1667, 0.0566], ["Ga", 0.8335, 0.5003, 0.0557], ["Ga", 0.9993, 0.8331, 0.0556], ["Ga", 0.9999, 0.3329, 0.056], ["N", 0.0, 0.5, 0.0701], ["N", 0.1667, 0.8333, 0.0701], ["N", 0.0, 0.0, 0.0701], ["N", 0.1667, 0.3333, 0.0701], ["N", 0.3333, 0.6667, 0.0701], ["N", 0.3333, 0.1667, 0.0701], ["N", 0.5, 0.5, 0.0701], ["N", 0.6667, 0.8333, 0.0701], ["N", 0.5, 0.0, 0.0701], ["N", 0.6667, 0.3333, 0.0701], ["N", 0.8333, 0.6667, 0.0701], ["N", 0.8333, 0.1667, 0.0701], ["Ga", 0.0, 0.5, 0.1125], ["Ga", 0.1667, 0.8333, 0.1125], ["Ga", 0.0, 0.0, 0.1125], ["Ga", 0.1667, 0.3333, 0.1125], ["Ga", 0.3333, 0.6667, 0.1125], ["Ga", 0.3333, 0.1667, 0.1125], ["Ga", 0.5, 0.5, 0.1125], ["Ga", 0.6667, 0.8333, 0.1125], ["Ga", 0.5, 0.0, 0.1125], ["Ga", 0.6667, 0.3333, 0.1125], ["Ga", 0.8333, 0.6667, 0.1125], ["Ga", 0.8333, 0.1667, 0.1125], ["N", 0.1667, 0.6667, 0.1264], ["N", 0.3333, 1.0, 0.1264], ["N", 0.1667, 0.1667, 0.1264], ["N", 0.3333, 0.5, 0.1264], ["N", 0.5, 0.8333, 0.1264], ["N", 0.5, 0.3333, 0.1264], ["N", 0.6667, 0.6667, 0.1264], ["N", 0.8333, 1.0, 0.1264], ["N", 0.6667, 0.1667, 0.1264], ["N", 0.8333, 0.5, 0.1264], ["N", 0.0, 0.8333, 0.1264], ["N", 1.0, 0.3333, 0.1264], ["Ga", 0.1667, 0.6667, 0.1687], ["Ga", 0.3333, 1.0, 0.1687], ["Ga", 0.1667, 0.1667, 0.1687], ["Ga", 0.3333, 0.5, 0.1687], ["Ga", 0.5, 0.8333, 0.1687], ["Ga", 0.5, 0.3333, 0.1687], ["Ga", 0.6667, 0.6667, 0.1687], ["Ga", 0.8333, 1.0, 0.1687], ["Ga", 0.6667, 0.1667, 0.1687], ["Ga", 0.8333, 0.5, 0.1687], ["Ga", 0.0, 0.8333, 0.1687], ["Ga", 1.0, 0.3333, 0.1687], ["N", 0.0, 0.5, 0.1826], ["N", 0.1667, 0.8333, 0.1826], ["N", 0.0, 0.0, 0.1826], ["N", 0.1667, 0.3333, 0.1826], ["N", 0.3333, 0.6667, 0.1826], ["N", 0.3333, 0.1667, 0.1826], ["N", 0.5, 0.5, 0.1826], ["N", 0.6667, 0.8333, 0.1826], ["N", 0.5, 0.0, 0.1826], ["N", 0.6667, 0.3333, 0.1826], ["N", 0.8333, 0.6667, 0.1826], ["N", 0.8333, 0.1667, 0.1826], ["Ga", 0.0, 0.5, 0.225], ["Ga", 0.1667, 0.8333, 0.225], ["Ga", 0.0, 0.0, 0.225], ["Ga", 0.1667, 0.3333, 0.225], ["Ga", 0.3333, 0.6667, 0.225], ["Ga", 0.3333, 0.1667, 0.225], ["Ga", 0.5, 0.5, 0.225], ["Ga", 0.6667, 0.8333, 0.225], ["Ga", 0.5, 0.0, 0.225], ["Ga", 0.6667, 0.3333, 0.225], ["Ga", 0.8333, 0.6667, 0.225], ["Ga", 0.8333, 0.1667, 0.225], ["N", 0.1667, 0.6667, 0.2389], ["N", 0.3333, 1.0, 0.2389], ["N", 0.1667, 0.1667, 0.2389], ["N", 0.3333, 0.5, 0.2389], ["N", 0.5, 0.8333, 0.2389], ["N", 0.5, 0.3333, 0.2389], ["N", 0.6667, 0.6667, 0.2389], ["N", 0.8333, 1.0, 0.2389], ["N", 0.6667, 0.1667, 0.2389], ["N", 0.8333, 0.5, 0.2389], ["N", 0.0, 0.8333, 0.2389], ["N", 1.0, 0.3333, 0.2389], ["H", 0.3333, 1.0, 0.261], ["H", 0.1667, 0.1667, 0.261], ["H", 0.3333, 0.5, 0.261], ["H", 0.5, 0.8333, 0.261], ["H", 0.6667, 0.6667, 0.261], ["H", 0.6667, 0.1667, 0.261], ["H", 0.8333, 0.5, 0.261], ["H", 0.0, 0.8333, 0.261], ["H", 1.0, 0.3333, 0.261], ["La", 0.6662, 0.6508, 0.922], ["Ga", 0.018, 0.8475, 0.7845], ["O", 0.6267, 0.7058, 0.808], ["La", 0.0987, 0.6613, 0.6923], ["O", 0.9035, 0.3342, 0.7053], ["O", 0.178, 0.0971, 0.703], ["Ga", 0.2991, 0.5543, 0.7346], ["Ga", 0.1422, 0.1556, 0.6667], ["O", 0.6607, 0.3496, 0.7546], ["O", 0.6701, 0.8429, 0.9579], ["O", 0.3777, 0.2885, 0.7453], ["O", 0.4583, 0.8285, 0.699], ["O", 0.1579, 0.0158, 0.7615], ["La", 0.7696, 0.9004, 0.8431], ["Ga", 0.299, 0.8503, 0.7531], ["O", 0.0266, 0.519, 0.9609], ["Ga", 0.7513, 0.4905, 0.6718], ["Ga", 0.5718, 0.5568, 0.8335], ["O", 0.6419, 0.2932, 0.961], ["O", 0.3321, 0.8577, 0.91], ["O", 0.7421, 0.0043, 0.7007], ["Ga", 0.4388, 0.6876, 0.8766], ["Ga", 0.8262, 0.9637, 0.7754], ["O", 0.4849, 0.6215, 0.7273], ["O", 0.9856, 0.0256, 0.9596], ["O", 0.38, 0.121, 0.8037], ["O", 0.2124, 0.2479, 0.7999], ["O", 0.1192, 0.1278, 0.858], ["O", 0.7951, 0.1454, 0.9596], ["O", 0.7115, 0.5329, 0.8546], ["O", 0.9602, 0.1187, 0.7546], ["O", 0.6198, 0.9911, 0.9174], ["O", 0.473, 0.4922, 0.6458], ["O", 0.2237, 0.5371, 0.6948], ["Ga", 0.5397, 0.2671, 0.817], ["O", 0.5002, 0.8618, 0.8608], ["Ga", 0.9907, 0.3283, 0.6685], ["O", 0.1704, 0.3614, 0.7417], ["O", 0.982, 0.8145, 0.6933], ["O", 0.7261, 0.0135, 0.8009], ["Ga", 0.8961, 0.6625, 0.8451], ["O", 0.0922, 0.418, 0.797], ["Ga", 0.3936, 0.8298, 0.6635], ["O", 0.8401, 0.1824, 0.6461], ["Ga", 0.2845, 0.5229, 0.8093], ["O", 0.453, 0.2916, 0.8504], ["O", 0.3241, 0.3556, 0.6876], ["La", 0.1999, 0.4833, 0.929], ["Ga", 0.1033, 0.5977, 0.784], ["O", 0.5166, 0.4763, 0.9589], ["O", 0.7211, 0.7431, 0.6962], ["O", 0.6787, 0.8456, 0.7521], ["O", 0.5395, 0.9906, 0.6467], ["O", 0.2531, 0.6683, 0.8131], ["Ga", 0.6258, 0.13, 0.9437], ["O", 0.8485, 0.5433, 0.7073], ["O", 0.1612, 0.8009, 0.7849], ["Ga", 0.8206, 0.6942, 0.7209], ["Ga", 0.1022, 0.9349, 0.7237], ["Ga", 0.2962, 0.1714, 0.7766], ["O", 0.5695, 0.4162, 0.909], ["O", 0.929, 0.9328, 0.8025], ["Ga", 0.6513, 0.0975, 0.7781], ["O", 0.1807, 0.3139, 0.962], ["O", 0.2099, 0.8879, 0.8608], ["Ga", 0.0138, 0.6677, 0.9465], ["Ga", 0.8226, 0.3755, 0.7363], ["O", 0.1662, 0.0095, 0.9141], ["Ga", 0.086, 0.2743, 0.7764], ["Ga", 0.7638, 0.5186, 0.781], ["Ga", 0.9424, 0.4648, 0.8836], ["O", 0.164, 0.2632, 0.908], ["O", 0.0037, 0.9955, 0.6474], ["Ga", 0.3188, 0.4996, 0.6658], ["O", 0.4825, 0.135, 0.9185], ["Ga", 0.6056, 0.808, 0.7128], ["O", 0.6373, 0.3472, 0.6469], ["Ga", 0.8833, 0.1595, 0.7203], ["Ga", 0.1062, 0.9675, 0.8758], ["Ga", 0.4987, 0.3083, 0.9421], ["Ga", 0.1801, 0.7298, 0.8815], ["Ga", 0.8567, 0.8285, 0.6665], ["O", 0.5851, 0.4035, 0.6955], ["O", 0.9883, 0.4826, 0.6507], ["O", 0.8658, 0.1471, 0.854], ["O", 0.1563, 0.3393, 0.6456], ["Ga", 0.4847, 0.8235, 0.9412], ["O", 0.928, 0.8236, 0.8643], ["O", 0.6813, 0.5881, 0.7519], ["O", 0.8824, 0.0133, 0.9036], ["O", 0.3222, 0.1589, 0.9584], ["Ga", 0.6077, 0.3626, 0.8754], ["O", 0.0137, 0.5955, 0.8543], ["Ga", 0.5683, 0.6658, 0.7687], ["O", 0.5951, 0.4422, 0.803], ["O", 0.5909, 0.6693, 0.8674], ["Ga", 0.2302, 0.2645, 0.7201], ["O", 0.2294, 0.8725, 0.7196], ["O", 0.361, 0.4654, 0.8382], ["O", 0.9416, 0.811, 0.7476], ["O", 0.8243, 0.6549, 0.6486], ["O", 0.4749, 0.9751, 0.9631], ["O", 0.3438, 0.6786, 0.9623], ["O", 0.9946, 0.3509, 0.899], ["O", 0.2247, 0.8175, 0.6511], ["Ga", 0.9964, 0.1886, 0.8859], ["La", 0.3678, 0.9057, 0.8224], ["Ga", 0.7086, 0.016, 0.6626], ["O", 0.1652, 0.8386, 0.9599], ["Ga", 0.8224, 0.0108, 0.9404], ["O", 0.7591, 0.3337, 0.8744], ["O", 0.2148, 0.6523, 0.7487], ["O", 0.7163, 0.8636, 0.6465], ["O", 0.3636, 0.6652, 0.6448], ["O", 0.9234, 0.5091, 0.7662], ["Ga", 0.557, 0.41, 0.7344], ["Ga", 0.1514, 0.1515, 0.9387], ["Ga", 0.301, 0.9823, 0.9343], ["O", 0.684, 0.2308, 0.8098], ["O", 0.0266, 0.2045, 0.6908], ["O", 0.0261, 0.633, 0.9079], ["O", 0.8514, 0.6668, 0.9573], ["O", 0.2485, 0.6072, 0.8795], ["O", 0.4731, 0.6817, 0.9162], ["O", 0.4648, 0.9572, 0.7723], ["Ga", 0.4967, 0.9914, 0.889], ["O", 0.3124, 0.1782, 0.6473], ["O", 0.8917, 0.6686, 0.805], ["Ga", 0.4603, 0.3358, 0.6647], ["Ga", 0.2733, 0.2681, 0.8401], ["Ga", 0.734, 0.1932, 0.8469], ["O", 0.3801, 0.5518, 0.7757], ["O", 0.7692, 0.1891, 0.7484], ["O", 0.545, 0.1079, 0.857]]}, "structure_after_r2scan": {"lattice_angstrom": [[9.567, 5.524, 0.0], [-9.567, 5.524, 0.0], [0.0, 0.0, 46.172]], "sites_fractional": [["Ga", 0.0007, 0.5004, 0.61], ["Ga", 0.1768, 0.833, 0.6119], ["Ga", 0.9998, 0.0005, 0.6072], ["Ga", 0.166, 0.3358, 0.6055], ["Ga", 0.3364, 0.6667, 0.6056], ["Ga", 0.3307, 0.1682, 0.6076], ["Ga", 0.4983, 0.5023, 0.6067], ["Ga", 0.6708, 0.8363, 0.6072], ["Ga", 0.5074, 0.0043, 0.6068], ["Ga", 0.6642, 0.3364, 0.6079], ["Ga", 0.833, 0.6644, 0.6081], ["Ga", 0.8376, 0.1728, 0.606], ["N", 0.1667, 0.6661, 0.5946], ["N", 0.3364, 0.0019, 0.5954], ["N", 0.1648, 0.167, 0.5933], ["N", 0.3327, 0.5002, 0.5921], ["N", 0.504, 0.8358, 0.593], ["N", 0.4975, 0.3339, 0.5933], ["N", 0.6686, 0.6684, 0.5939], ["N", 0.8361, 0.0042, 0.5929], ["N", 0.6692, 0.1726, 0.5937], ["N", 0.8347, 0.5001, 0.5946], ["N", 0.0057, 0.8325, 0.5961], ["N", 0.0011, 0.3383, 0.593], ["Ga", 0.1657, 0.6665, 0.5522], ["Ga", 0.333, 0.9997, 0.5523], ["Ga", 0.1664, 0.1666, 0.5512], ["Ga", 0.3333, 0.5, 0.5506], ["Ga", 0.5009, 0.8337, 0.5511], ["Ga", 0.4996, 0.3332, 0.5515], ["Ga", 0.6671, 0.667, 0.5516], ["Ga", 0.8339, 0.0006, 0.5511], ["Ga", 0.6669, 0.1678, 0.5514], ["Ga", 0.8339, 0.4999, 0.5521], ["Ga", 0.0015, 0.8329, 0.5527], ["Ga", 0.0001, 0.3347, 0.5512], ["N", 0.0, 0.5, 0.5376], ["N", 0.1667, 0.8333, 0.5376], ["N", 0.0, 0.0, 0.5376], ["N", 0.1667, 0.3333, 0.5376], ["N", 0.3333, 0.6667, 0.5376], ["N", 0.3333, 0.1667, 0.5376], ["N", 0.5, 0.5, 0.5376], ["N", 0.6667, 0.8333, 0.5376], ["N", 0.5, 0.0, 0.5376], ["N", 0.6667, 0.3333, 0.5376], ["N", 0.8333, 0.6667, 0.5376], ["N", 0.8333, 0.1667, 0.5376], ["Ga", 0.0, 0.5, 0.4952], ["Ga", 0.1667, 0.8333, 0.4952], ["Ga", 0.0, 0.0, 0.4952], ["Ga", 0.1667, 0.3333, 0.4952], ["Ga", 0.3333, 0.6667, 0.4952], ["Ga", 0.3333, 0.1667, 0.4952], ["Ga", 0.5, 0.5, 0.4952], ["Ga", 0.6667, 0.8333, 0.4952], ["Ga", 0.5, 0.0, 0.4952], ["Ga", 0.6667, 0.3333, 0.4952], ["Ga", 0.8333, 0.6667, 0.4952], ["Ga", 0.8333, 0.1667, 0.4952], ["N", 0.1667, 0.6667, 0.4813], ["N", 0.3333, 1.0, 0.4813], ["N", 0.1667, 0.1667, 0.4813], ["N", 0.3333, 0.5, 0.4813], ["N", 0.5, 0.8333, 0.4813], ["N", 0.5, 0.3333, 0.4813], ["N", 0.6667, 0.6667, 0.4813], ["N", 0.8333, 1.0, 0.4813], ["N", 0.6667, 0.1667, 0.4813], ["N", 0.8333, 0.5, 0.4813], ["N", 0.0, 0.8333, 0.4813], ["N", 1.0, 0.3333, 0.4813], ["Ga", 0.1667, 0.6667, 0.4389], ["Ga", 0.3333, 1.0, 0.4389], ["Ga", 0.1667, 0.1667, 0.4389], ["Ga", 0.3333, 0.5, 0.4389], ["Ga", 0.5, 0.8333, 0.4389], ["Ga", 0.5, 0.3333, 0.4389], ["Ga", 0.6667, 0.6667, 0.4389], ["Ga", 0.8333, 1.0, 0.4389], ["Ga", 0.6667, 0.1667, 0.4389], ["Ga", 0.8333, 0.5, 0.4389], ["Ga", 0.0, 0.8333, 0.4389], ["Ga", 1.0, 0.3333, 0.4389], ["N", 0.0, 0.5, 0.4251], ["N", 0.1667, 0.8333, 0.4251], ["N", 0.0, 0.0, 0.4251], ["N", 0.1667, 0.3333, 0.4251], ["N", 0.3333, 0.6667, 0.4251], ["N", 0.3333, 0.1667, 0.4251], ["N", 0.5, 0.5, 0.4251], ["N", 0.6667, 0.8333, 0.4251], ["N", 0.5, 0.0, 0.4251], ["N", 0.6667, 0.3333, 0.4251], ["N", 0.8333, 0.6667, 0.4251], ["N", 0.8333, 0.1667, 0.4251], ["Ga", 0.0, 0.5, 0.3827], ["Ga", 0.1667, 0.8333, 0.3827], ["Ga", 0.0, 0.0, 0.3827], ["Ga", 0.1667, 0.3333, 0.3827], ["Ga", 0.3333, 0.6667, 0.3827], ["Ga", 0.3333, 0.1667, 0.3827], ["Ga", 0.5, 0.5, 0.3827], ["Ga", 0.6667, 0.8333, 0.3827], ["Ga", 0.5, 0.0, 0.3827], ["Ga", 0.6667, 0.3333, 0.3827], ["Ga", 0.8333, 0.6667, 0.3827], ["Ga", 0.8333, 0.1667, 0.3827], ["N", 0.1667, 0.6667, 0.3688], ["N", 0.3333, 1.0, 0.3688], ["N", 0.1667, 0.1667, 0.3688], ["N", 0.3333, 0.5, 0.3688], ["N", 0.5, 0.8333, 0.3688], ["N", 0.5, 0.3333, 0.3688], ["N", 0.6667, 0.6667, 0.3688], ["N", 0.8333, 1.0, 0.3688], ["N", 0.6667, 0.1667, 0.3688], ["N", 0.8333, 0.5, 0.3688], ["N", 0.0, 0.8333, 0.3688], ["N", 1.0, 0.3333, 0.3688], ["H", 0.3333, 1.0, 0.3467], ["H", 0.1667, 0.1667, 0.3467], ["H", 0.3333, 0.5, 0.3467], ["H", 0.5, 0.8333, 0.3467], ["H", 0.6667, 0.6667, 0.3467], ["H", 0.6667, 0.1667, 0.3467], ["H", 0.8333, 0.5, 0.3467], ["H", 0.0, 0.8333, 0.3467], ["H", 1.0, 0.3333, 0.3467], ["Ga", 0.0027, 0.5003, 0.9998], ["Ga", 0.1679, 0.8351, 0.0005], ["Ga", 0.9975, 0.0014, 0.9995], ["Ga", 0.1672, 0.3307, 0.0006], ["Ga", 0.333, 0.6674, 0.0014], ["Ga", 0.3299, 0.1656, 0.0006], ["Ga", 0.4979, 0.4969, 0.9979], ["Ga", 0.667, 0.8335, 0.9996], ["Ga", 0.4965, 0.9954, 0.0035], ["Ga", 0.6651, 0.3309, 0.0009], ["Ga", 0.8325, 0.6655, 0.9976], ["Ga", 0.8307, 0.1664, 0.0001], ["N", 0.1667, 0.6688, 0.0148], ["N", 0.3313, 0.0009, 0.0146], ["N", 0.1646, 0.163, 0.0146], ["N", 0.3345, 0.4993, 0.0138], ["N", 0.5026, 0.8317, 0.0152], ["N", 0.4977, 0.3315, 0.0138], ["N", 0.6663, 0.6655, 0.0121], ["N", 0.8314, 0.9999, 0.0138], ["N", 0.6653, 0.1652, 0.0148], ["N", 0.8327, 0.4995, 0.0129], ["N", 0.9976, 0.8334, 0.0128], ["N", 0.9988, 0.3318, 0.0134], ["Ga", 0.1667, 0.6671, 0.0564], ["Ga", 0.3324, 0.0002, 0.0567], ["Ga", 0.1662, 0.166, 0.0564], ["Ga", 0.3341, 0.4999, 0.0559], ["Ga", 0.5007, 0.8326, 0.0568], ["Ga", 0.4995, 0.3334, 0.056], ["Ga", 0.6667, 0.6663, 0.0552], ["Ga", 0.833, 0.9999, 0.056], ["Ga", 0.6672, 0.167, 0.0567], ["Ga", 0.8336, 0.5006, 0.0556], ["Ga", 0.9992, 0.8332, 0.0555], ["Ga", 0.9999, 0.3333, 0.0559], ["N", 0.0, 0.5, 0.0701], ["N", 0.1667, 0.8333, 0.0701], ["N", 0.0, 0.0, 0.0701], ["N", 0.1667, 0.3333, 0.0701], ["N", 0.3333, 0.6667, 0.0701], ["N", 0.3333, 0.1667, 0.0701], ["N", 0.5, 0.5, 0.0701], ["N", 0.6667, 0.8333, 0.0701], ["N", 0.5, 0.0, 0.0701], ["N", 0.6667, 0.3333, 0.0701], ["N", 0.8333, 0.6667, 0.0701], ["N", 0.8333, 0.1667, 0.0701], ["Ga", 0.0, 0.5, 0.1125], ["Ga", 0.1667, 0.8333, 0.1125], ["Ga", 0.0, 0.0, 0.1125], ["Ga", 0.1667, 0.3333, 0.1125], ["Ga", 0.3333, 0.6667, 0.1125], ["Ga", 0.3333, 0.1667, 0.1125], ["Ga", 0.5, 0.5, 0.1125], ["Ga", 0.6667, 0.8333, 0.1125], ["Ga", 0.5, 0.0, 0.1125], ["Ga", 0.6667, 0.3333, 0.1125], ["Ga", 0.8333, 0.6667, 0.1125], ["Ga", 0.8333, 0.1667, 0.1125], ["N", 0.1667, 0.6667, 0.1264], ["N", 0.3333, 1.0, 0.1264], ["N", 0.1667, 0.1667, 0.1264], ["N", 0.3333, 0.5, 0.1264], ["N", 0.5, 0.8333, 0.1264], ["N", 0.5, 0.3333, 0.1264], ["N", 0.6667, 0.6667, 0.1264], ["N", 0.8333, 1.0, 0.1264], ["N", 0.6667, 0.1667, 0.1264], ["N", 0.8333, 0.5, 0.1264], ["N", 0.0, 0.8333, 0.1264], ["N", 1.0, 0.3333, 0.1264], ["Ga", 0.1667, 0.6667, 0.1687], ["Ga", 0.3333, 1.0, 0.1687], ["Ga", 0.1667, 0.1667, 0.1687], ["Ga", 0.3333, 0.5, 0.1687], ["Ga", 0.5, 0.8333, 0.1687], ["Ga", 0.5, 0.3333, 0.1687], ["Ga", 0.6667, 0.6667, 0.1687], ["Ga", 0.8333, 1.0, 0.1687], ["Ga", 0.6667, 0.1667, 0.1687], ["Ga", 0.8333, 0.5, 0.1687], ["Ga", 0.0, 0.8333, 0.1687], ["Ga", 1.0, 0.3333, 0.1687], ["N", 0.0, 0.5, 0.1826], ["N", 0.1667, 0.8333, 0.1826], ["N", 0.0, 0.0, 0.1826], ["N", 0.1667, 0.3333, 0.1826], ["N", 0.3333, 0.6667, 0.1826], ["N", 0.3333, 0.1667, 0.1826], ["N", 0.5, 0.5, 0.1826], ["N", 0.6667, 0.8333, 0.1826], ["N", 0.5, 0.0, 0.1826], ["N", 0.6667, 0.3333, 0.1826], ["N", 0.8333, 0.6667, 0.1826], ["N", 0.8333, 0.1667, 0.1826], ["Ga", 0.0, 0.5, 0.225], ["Ga", 0.1667, 0.8333, 0.225], ["Ga", 0.0, 0.0, 0.225], ["Ga", 0.1667, 0.3333, 0.225], ["Ga", 0.3333, 0.6667, 0.225], ["Ga", 0.3333, 0.1667, 0.225], ["Ga", 0.5, 0.5, 0.225], ["Ga", 0.6667, 0.8333, 0.225], ["Ga", 0.5, 0.0, 0.225], ["Ga", 0.6667, 0.3333, 0.225], ["Ga", 0.8333, 0.6667, 0.225], ["Ga", 0.8333, 0.1667, 0.225], ["N", 0.1667, 0.6667, 0.2389], ["N", 0.3333, 1.0, 0.2389], ["N", 0.1667, 0.1667, 0.2389], ["N", 0.3333, 0.5, 0.2389], ["N", 0.5, 0.8333, 0.2389], ["N", 0.5, 0.3333, 0.2389], ["N", 0.6667, 0.6667, 0.2389], ["N", 0.8333, 1.0, 0.2389], ["N", 0.6667, 0.1667, 0.2389], ["N", 0.8333, 0.5, 0.2389], ["N", 0.0, 0.8333, 0.2389], ["N", 1.0, 0.3333, 0.2389], ["H", 0.3333, 1.0, 0.261], ["H", 0.1667, 0.1667, 0.261], ["H", 0.3333, 0.5, 0.261], ["H", 0.5, 0.8333, 0.261], ["H", 0.6667, 0.6667, 0.261], ["H", 0.6667, 0.1667, 0.261], ["H", 0.8333, 0.5, 0.261], ["H", 0.0, 0.8333, 0.261], ["H", 1.0, 0.3333, 0.261], ["La", 0.6615, 0.6465, 0.9203], ["Ga", 0.0124, 0.854, 0.7845], ["O", 0.6206, 0.7118, 0.8085], ["La", 0.0948, 0.6668, 0.6924], ["O", 0.8971, 0.3392, 0.7052], ["O", 0.1747, 0.103, 0.703], ["Ga", 0.2945, 0.5605, 0.735], ["Ga", 0.1386, 0.1607, 0.6669], ["O", 0.6548, 0.3569, 0.7546], ["O", 0.6725, 0.8455, 0.9579], ["O", 0.371, 0.297, 0.7455], ["O", 0.4542, 0.8347, 0.6994], ["O", 0.1495, 0.0231, 0.7612], ["La", 0.7676, 0.9079, 0.843], ["Ga", 0.2943, 0.8563, 0.753], ["O", 0.0277, 0.5238, 0.9607], ["Ga", 0.7444, 0.4956, 0.6723], ["Ga", 0.5656, 0.5616, 0.8341], ["O", 0.6404, 0.2952, 0.9612], ["O", 0.3255, 0.8651, 0.9092], ["O", 0.7382, 0.0094, 0.7008], ["Ga", 0.44, 0.7039, 0.8764], ["Ga", 0.8204, 0.9715, 0.7755], ["O", 0.4794, 0.6261, 0.7271], ["O", 0.9864, 0.0304, 0.9599], ["O", 0.3742, 0.1272, 0.8026], ["O", 0.2034, 0.2519, 0.8002], ["O", 0.1111, 0.1334, 0.8581], ["O", 0.7961, 0.1484, 0.9598], ["O", 0.7014, 0.5323, 0.8553], ["O", 0.9536, 0.1273, 0.7549], ["O", 0.6179, 0.9954, 0.9175], ["O", 0.4695, 0.4941, 0.6459], ["O", 0.2178, 0.5406, 0.6948], ["Ga", 0.5321, 0.2762, 0.8156], ["O", 0.5012, 0.8795, 0.8606], ["Ga", 0.9884, 0.334, 0.6691], ["O", 0.1652, 0.3687, 0.742], ["O", 0.9778, 0.8203, 0.6932], ["O", 0.7206, 0.0203, 0.801], ["Ga", 0.8858, 0.6635, 0.8453], ["O", 0.0882, 0.4274, 0.7972], ["Ga", 0.3914, 0.8342, 0.6637], ["O", 0.8394, 0.1864, 0.6463], ["Ga", 0.2801, 0.5337, 0.8097], ["O", 0.4441, 0.2992, 0.8492], ["O", 0.3197, 0.3602, 0.6878], ["La", 0.2022, 0.49, 0.9283], ["Ga", 0.0979, 0.6058, 0.7842], ["O", 0.5163, 0.4779, 0.9586], ["O", 0.7174, 0.7499, 0.6964], ["O", 0.6737, 0.8515, 0.7522], ["O", 0.5378, 0.9931, 0.6465], ["O", 0.2494, 0.6794, 0.8133], ["Ga", 0.6257, 0.1323, 0.9444], ["O", 0.8439, 0.5488, 0.7074], ["O", 0.1564, 0.8086, 0.7847], ["Ga", 0.8156, 0.6995, 0.721], ["Ga", 0.0977, 0.9405, 0.7236], ["Ga", 0.2876, 0.1778, 0.7764], ["O", 0.5619, 0.4112, 0.9081], ["O", 0.9227, 0.9382, 0.8023], ["Ga", 0.6453, 0.1034, 0.7783], ["O", 0.1791, 0.3197, 0.9619], ["O", 0.2058, 0.8983, 0.86], ["Ga", 0.0123, 0.6711, 0.9463], ["Ga", 0.8161, 0.3813, 0.7364], ["O", 0.1601, 0.0138, 0.914], ["Ga", 0.0807, 0.283, 0.7767], ["Ga", 0.7595, 0.5271, 0.7808], ["Ga", 0.9463, 0.4751, 0.883], ["O", 0.1657, 0.27, 0.9079], ["O", 0.0009, 0.0009, 0.6475], ["Ga", 0.3153, 0.5037, 0.6661], ["O", 0.4775, 0.1359, 0.9201], ["Ga", 0.6006, 0.813, 0.7131], ["O", 0.6354, 0.3523, 0.6471], ["Ga", 0.8768, 0.1657, 0.7205], ["Ga", 0.0985, 0.972, 0.8758], ["Ga", 0.4965, 0.3087, 0.9419], ["Ga", 0.1772, 0.7398, 0.8809], ["Ga", 0.8529, 0.8331, 0.6665], ["O", 0.5802, 0.4093, 0.6959], ["O", 0.9895, 0.4876, 0.6505], ["O", 0.8589, 0.1519, 0.8544], ["O", 0.1534, 0.3419, 0.6458], ["Ga", 0.4914, 0.8274, 0.9423], ["O", 0.9204, 0.8257, 0.865], ["O", 0.6765, 0.5956, 0.7519], ["O", 0.8842, 0.0223, 0.9037], ["O", 0.3183, 0.1611, 0.9587], ["Ga", 0.5965, 0.349, 0.8747], ["O", 0.012, 0.6061, 0.8539], ["Ga", 0.5639, 0.6729, 0.7692], ["O", 0.5905, 0.4517, 0.8025], ["O", 0.5885, 0.6799, 0.8671], ["Ga", 0.2216, 0.2695, 0.7202], ["O", 0.2248, 0.8783, 0.7195], ["O", 0.3547, 0.4724, 0.8381], ["O", 0.9386, 0.8127, 0.7476], ["O", 0.8203, 0.6589, 0.6487], ["O", 0.4798, 0.9759, 0.9638], ["O", 0.3472, 0.6806, 0.9625], ["O", 0.0024, 0.3621, 0.8974], ["O", 0.2224, 0.8202, 0.6509], ["Ga", 0.9971, 0.1961, 0.8854], ["La", 0.3634, 0.9152, 0.8221], ["Ga", 0.7068, 0.0205, 0.6626], ["O", 0.1641, 0.8414, 0.9599], ["Ga", 0.8242, 0.0144, 0.9405], ["O", 0.7647, 0.3463, 0.8747], ["O", 0.2093, 0.6584, 0.7488], ["O", 0.7141, 0.868, 0.6464], ["O", 0.3626, 0.6694, 0.6451], ["O", 0.9179, 0.5149, 0.7663], ["Ga", 0.55, 0.4175, 0.7347], ["Ga", 0.1505, 0.158, 0.9388], ["Ga", 0.2931, 0.9851, 0.9339], ["O", 0.6715, 0.2305, 0.8108], ["O", 0.0234, 0.2104, 0.6915], ["O", 0.0254, 0.64, 0.9078], ["O", 0.8485, 0.6676, 0.957], ["O", 0.25, 0.6208, 0.8788], ["O", 0.4744, 0.6895, 0.9157], ["O", 0.4597, 0.9628, 0.7722], ["Ga", 0.4935, 0.0004, 0.8901], ["O", 0.3096, 0.182, 0.6474], ["O", 0.8857, 0.6746, 0.8052], ["Ga", 0.4554, 0.3385, 0.6653], ["Ga", 0.2656, 0.275, 0.8399], ["Ga", 0.7306, 0.2026, 0.8479], ["O", 0.3753, 0.5622, 0.776], ["O", 0.7606, 0.1947, 0.7482], ["O", 0.5445, 0.1337, 0.861]]}, "definitions": "The barrier for holes is the channel's valence edge less the insulator's, and that for electrons is the insulator's conduction edge less the channel's. By our own rule, the glass's valence edge passes over one filled level for every 20 anions, which in oxides usually puts it 0.2 to 0.7 eV under the highest, and with nitrogen can put it further. Its conduction edge passes over up to as many empty levels that are spread over fewer than ten atoms.", "run_times": ["r²SCAN and HSE06 on the channel's crystal (4 atoms): 11 s on 16 vCPUs (Intel Xeon).", "melt, quench and vibrations of the glass with PET-MAD, 6 runs (120 atoms): 1,755 to 3,401 s each on 4 vCPUs (AMD EPYC, Intel Xeon).", "r²SCAN relaxation of the glass in the DFT code, 6 runs (120 atoms): 153 to 1,069 s each on 16 vCPUs (AMD EPYC, Intel Xeon).", "levels of the glass in the DFT code, once with HSE06 and twice with dielectric-dependent PBE0, 6 runs (120 atoms): 466 to 1,657 s each on 16 vCPUs (AMD EPYC, Intel Xeon).", "melt and quench of the insulator on the channel with PET-MAD, 10 runs (302 atoms): 784 to 2,167 s each on 16 vCPUs (AMD EPYC, Intel Xeon).", "r²SCAN relaxation of the stack in the DFT code, 10 runs (392 atoms): 313 to 996 s each on 16 vCPUs (AMD EPYC, Intel Xeon)."]}